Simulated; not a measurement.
{"formula": "Fr3VCl6·4H2O", "space_group": "Immm", "property": "band gap", "method": {"name": "HSE06, without phonons or spin–orbit coupling, but for the values that name the coupling", "program": "dft", "known_error": "In our tests on seven magnetic oxides of Ti or V, HSE06's gap was 0.9 to 2.2 eV wider than the measured one."}, "notes": ["Excitations within a partly filled d shell can absorb light far below this gap.", "That is with the moments along c, and is only an estimate, since a magnet's band edges may be other states in the two methods.", "Coordinates of k are in the reciprocal axes of the conventional cell.", "The remaining notes are on the crystal's structure and ground state.", "Nearly all the compounds of Fr from which the hull is built are copies of like elements' compounds, so a missing competing phase is likelier than usual.", "r²SCAN+U can choose the wrong magnetic order, or give one to a crystal that really has none."], "caution": "The crystal's structure or ground state is in some doubt; see the notes after the results.", "values": {"band_gap_eV": 3.51, "gap_type": "direct", "valence_top_at": "zone-boundary point k = (0, 0.5, 0.5)", "conduction_bottom_at": "zone-boundary point k = (0, 0.5, 0.5)", "least_direct_gap_eV": 3.51, "band_gap_with_spin_orbit_eV": 3.49, "sizes_of_the_largest_moments_within_atomic_spheres_μB": {"V": 1.55}}, "structure": {"cell": {"a": 6.093, "b": 8.5, "c": 18.152}, "sites": [["Fr", "2a", 0, 0, 0], ["Fr", "4j", 0.5, 0, 0.1861], ["V", "2c", 0.5, 0.5, 0], ["O", "8m", 0.2296, 0, 0.4217], ["H", "16o", 0.2001, 0.4061, 0.1003], ["Cl", "4h", 0, 0.2802, 0.5], ["Cl", "8l", 0, 0.2488, 0.1554]], "relaxed_in": "r²SCAN+U (U = 1 eV on V)", "starting_structure": "a guess, made by putting other elements into another crystal's structure, with its cell estimated from like compounds, by learned potentials and a fit to DFT's volumes"}, "ground_state": {"method": "r²SCAN+U", "program": "dft", "energy_above_hull_meV_per_atom": 0, "band_gap_eV": 2.0, "band_gap_with_spin_orbit_eV": 1.98, "magnetic_order": "ferromagnetic", "kind_of_order_is_decided_in_this_method": false}, "notes_on_the_results": {"notes": ["Both edges belong to the majority spin.", "The conduction bands are as low at the zone-boundary point k = (0, 0, 1), to within 0.01 eV.", "The gap with spin–orbit coupling is HSE06's, less the 0.02 eV that the coupling takes from the gap in r²SCAN+U on this structure.", "The remaining notes are on the crystal's structure and ground state.", "The magnetic order is undecided, since the lowest states are too close to rank with confidence."]}, "run_times": {"this_property": ["HSE06 single point with band energies (22 atoms, 16 k-points, bands at 5 k-points, spin-polarised): 43 s on 32 vCPUs (Intel Xeon)."]}}